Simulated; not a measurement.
{"formula": "Na3Sr2TcO6", "space_group": "C2/m", "property": "orbital make-up of the electronic states", "method": {"name": "r²SCAN, with Löwdin's projections of the states", "program": "our DFT code", "known_error": "In our tests on 61 crystals, our DFT code and VASP agreed within 0.05 eV on a centre and 1 point on a share nine times in ten, but another choice of orbitals often changes a share by 10 to 60% of itself, and typically moves a centre by 0.1 eV, or by 0.3 for an early metal's d and 0.7 for a metal's p."}, "notes": ["Our DFT code projects the states on free atoms' orbitals, made orthogonal by Löwdin's method, and our own script averages over energy, so counts and shares are approximate.", "A shell's centre is the mean energy of the middle 80% of its filled states, over all its element's atoms, and its marks are the means around their 10% and 90% points. Its count includes its share of the bonds, so a formally empty shell has one too.", "What a shell has below the lowest energy that is counted, as in the 2s bands of N, O and F, is left out, so its count can be short.", "Energies are from the valence-band top, and states are counted down to −12 eV. A shell may have gaps between its marks, so its centre is a mean and needn't be a level. Weight in a distant band can pull a mark far out, and the centre too.", "The shares of the highest filled and the lowest empty state are means over any states that are degenerate with them. Those within 0.3 eV can differ, since a flatter band nearby can outweigh that state.", "The rest of the states lies in shells that aren't named, such as most elements' outer s, or in no orbital, as between the atoms. Most metals' empty p shells aren't projected on, so their neighbours' counts and shares take in part of that weight.", "The empty d shell of Sr is projected on for the shares, and not for the counts.", "The d shell of Sr is wide enough to take in part of the neighbours' states, so its weight in the filled states can be too high.", "The remaining notes are on the crystal's structure and ground state.", "r²SCAN can choose the wrong magnetic order, or give one to a crystal that really has none."], "caution": "The crystal's structure or ground state is in some doubt; see the notes after the results.", "values": {"filled_shells": {"Tc 4d": {"electrons_per_atom": 4.6, "centre_eV": -4.02, "lower_mark_eV": -5.4, "upper_mark_eV": 0.0}, "O 2p": {"electrons_per_atom": 5.2, "centre_eV": -2.93, "lower_mark_eV": -5.0, "upper_mark_eV": -1.7}}, "shares_within_0.3_eV_of_the_valence_band_top_percent": {"Tc 4d": 52, "O 2p": 41, "Sr 4d": 2, "the rest": 4}, "shares_within_0.3_eV_of_the_conduction_band_bottom_percent": {"Tc 4d": 57, "O 2p": 37, "Sr 4d": 2, "the rest": 4}, "shares_of_the_highest_filled_state_percent": {"Tc 4d": 51, "O 2p": 43, "Sr 4d": 1, "the rest": 4}, "shares_of_the_lowest_empty_state_percent": {"Tc 4d": 58, "O 2p": 35, "Sr 4d": 2, "the rest": 4}}, "structure": {"cell": {"a": 5.924, "b": 10.395, "c": 5.774, "beta": 109.49}, "sites": [["Na", "2a", 0, 0, 0], ["Na", "4g", 0, 0.3526, 0], ["Sr", "4h", 0, 0.169, 0.5], ["Tc", "2d", 0, 0.5, 0.5], ["O", "4i", 0.2915, 0, 0.7031], ["O", "8j", 0.2089, 0.3628, 0.7185]], "relaxed_in": "r²SCAN", "starting_structure": "a calculated one from the Alexandria database"}, "ground_state": {"method": "r²SCAN", "program": "our DFT code", "energy_above_hull_meV_per_atom": 36, "magnetic_order": "antiferromagnetic", "kind_of_order_is_decided_in_this_method": false}, "notes_on_the_results": {"notes": ["The remaining notes are on the crystal's structure and ground state.", "The magnetic order is undecided, since the lowest states are too close to rank with confidence.", "The gap depends on the order: in r²SCAN and on the same k-points, another state, with a net moment of 2.0 μB per formula unit, has a gap that is 0.13 eV narrower.", "In its magnetic order, a distortion strains the crystal by up to 0.3% and shifts atoms by up to 0.06 Å, which is averaged out in the structure that is given.", "Without a U, the gap in r²SCAN of a compound with moments on an open d shell can be several times too narrow."]}, "run_times": {"this_property": ["Our DFT code, r²SCAN single point with density of states, 2 runs (24 atoms, 90 k-points, 600-point k-mesh for the density of states, spin-polarised): 6.1 to 6.8 min each on 16 vCPUs (Intel Xeon).", "Of these, the runs added for the analysis of the shells (methods run: r²SCAN) used 1.8 vCPU-hours.", "Of these, the runs added for the analysis of the band edges (methods run: r²SCAN) used 98 vCPU-minutes.", "A calculation may also rest on runs that weren't added for it."]}}